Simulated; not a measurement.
{"step": "CCHCHC* → 2 CHC*", "face": "NiAl(110)", "about": "Part of a network of reactions for the thermal atomic layer deposition of NiAl on itself. The slab was cut from the crystal at rev-vdW-DF2's lattice (a = 2.881 Å), and is 6.2 Å thick, with its lowest 50% of atoms held and Al and Ni outermost. In rev-vdW-DF2 it had the lowest surface energy of 8 endings of 5 low-index faces that aren't polar, each in its smallest cell, at chemical potentials midway between those of the film's equilibria with its two neighbouring solids. In rev-vdW-DF2's tests of this slab with Cl, CO and an adatom, a finer k-mesh than the energies' moved an energy of adsorption by up to 0.02 eV (1.2%), a wider cell (where the site was the same) by 0.01 eV (1.1%), and more held layers by 0.04 eV (2.9%), where the percentages are of those energies' mean size.", "method": "Plane-wave PAW DFT in our DFT code. rev-vdW-DF2 made the structures and vibrations, from starts that learned potentials proposed, and r²SCAN+rVV10, optB88-vdW and RPBE are single points on those structures. optB88-vdW is close kin to rev-vdW-DF2, so their agreement shows little, and RPBE has no dispersion, so it binds large fragments too weakly. A star marks what is adsorbed. Each fragment is alone in its cell on a clean face, where a film that grows is crowded and rough. Energies are electronic, with no zero-point energy unless they say so. The slab is Al32Ni32, with its lowest 32 atoms held, in a cell of 0.94 nm² by 22.5 Å, with a dipole correction. Its k-mesh is 2×2 shifted for structures and 3×3 for energies, which are extrapolated from a Gaussian smearing of 0.2 eV. Each energy had a search for lower electronic states. rev-vdW-DF2's also tested for a magnet, and the other methods have spin only where it found one. Wavenumbers are with the slab held still, so by the reduced mass the stretch of a bond to one of its atoms is too low, by up to about half where that atom is much the lighter. Reactants and products are each at their lowest found, and apart, from runs that aren't among those timed here. Atoms count as bonded within 1.22 times the sum of their covalent radii plus 0.1 Å, and hollows of different stacking aren't told apart.", "search": "The learned potential PET-MAD began 18 scans and 40 guesses with the bonds half made, and refined the lowest, which it also tried at 24 other places. Another learned potential climbed from 32 copies of the lowest tops. DFT tried 1 of the lowest paths, and a lower one may exist. Moves between sites and conformers are taken to be faster than the step. One calculator jumped between all these structures, which is the likely cause of any warning on its trajectory's energy.", "known_errors": ["Against 15 barriers of small molecules on Ru, Rh, Ir and NiAl, derived from measurements (three are those of functionals that match molecular beams, one of them RPBE), the mean absolute error was 0.41 eV (46% of the mean size) in rev-vdW-DF2, 0.50 (55%) in r²SCAN+rVV10, 0.35 (39%) in optB88-vdW and 0.16 (18%) in RPBE. On average rev-vdW-DF2 put the 7 from the gas 0.56 eV (77%) too low, the 5 splittings on the surface 0.29 eV (31%) too low and the 3 recombinations 0.28 eV (22%) too high. In rev-vdW-DF2, 29 differences between them of over 0.2 eV (0.87 on average) were 58% off, and 86% had the right sign. So rev-vdW-DF2 missed our pass mark (0.2 eV and 25%, with differences under 50% off and 85% right in sign). RPBE met it. Trends between faces are barely tested. No measured case had a halogen, a precursor or a large ligand, or was on Mo or a silicide.", "A random 162 steps were searched again on PET-MAD alone, about three times as hard and from another seed. In rev-vdW-DF2 its top was over 0.1 eV lower (about 14% of a typical barrier) in 24, and that much higher in 11. Only 10 of the lower ones were converged saddles that lead to the products, and those were at most 0.5 eV lower.", "As a test of the program alone, VASP made r²SCAN+rVV10 single points on the same structures for 1099 steps of smaller fragments without spin. Its barriers differed from our DFT code's by a mean 0.004 eV (0.6% of their mean size), and by at most 0.03."], "outcome": "The top is a saddle that was converged on DFT's forces, with a negative curvature along its mode. DFT relaxations from its two sides gave the structures before and after it. Those could stop at 0.05 eV/Å, so either may be a shelf and no true minimum.", "top_above_the_reactants_eV": {"rev-vdW-DF2": 1.41, "r²SCAN+rVV10": 1.31, "optB88-vdW": 1.47, "RPBE": 1.53, "range": "0.22 eV, 15% of their mean size (0.16 eV without RPBE)"}, "reaction_energy_eV": {"rev-vdW-DF2": 0.38, "r²SCAN+rVV10": 0.14, "optB88-vdW": 0.31, "RPBE": 0.68, "range": "0.54 eV, 143% of their mean size (0.24 eV without RPBE)", "signs": "agree"}, "rates": {"about": "By transition-state theory, at kT/h over the highest in free energy of the top and the two sides, with no tunnelling, diffusion or count of equivalent paths. Where two fragments meet, a constant is per site, and is to be multiplied by both coverages. The adsorbate's atoms vibrate harmonically on a rigid slab, with imaginary modes and those under 50 cm⁻¹ raised to that, which understates the entropy of what is loosely bound.", "°C": [200, 300, 400], "forward": {"rev-vdW-DF2_zero_point_change_to_the_top_eV": -0.1, "rev-vdW-DF2_prefactor_over_the_top_at_300_°C_per_s": "4.1e+12", "log10_rate_constant_per_s": {"rev-vdW-DF2": [-1.5, 1.1, 2.8], "r²SCAN+rVV10": [-0.4, 1.9, 3.5], "optB88-vdW": [-2.0, 0.6, 2.4], "RPBE": [-2.7, 0.0, 2.0], "range": [2.3, 1.9, 1.5], "range_without_RPBE": [1.6, 1.3, 1.1]}}, "backward": {"rev-vdW-DF2_zero_point_change_to_the_top_eV": -0.01, "rev-vdW-DF2_prefactor_over_the_top_at_300_°C_per_s": "4.0e+12", "log10_rate_constant_per_s": {"rev-vdW-DF2": [1.7, 3.6, 5.0], "r²SCAN+rVV10": [0.3, 2.4, 3.9], "optB88-vdW": [0.4, 2.6, 4.1], "RPBE": [3.7, 5.3, 6.4], "range": [3.4, 2.9, 2.5], "range_without_RPBE": [1.4, 1.2, 1.1]}}}, "in_rev-vdW-DF2": {"apart": {"CCHCHC*": "C to 2 Al and 2 Ni (×2)", "CHC*": "C to 1 Al and 2 Ni (×2)"}, "along_the_path": {"before": {"eV_against_the_top_on_the_structures_mesh": -0.67, "parting_C2–C4_Å": 1.42, "bonded": "C to 2 Al and 2 Ni; C to 1 Al and 2 Ni"}, "top": {"eV_against_the_top_on_the_structures_mesh": 0.0, "parting_C2–C4_Å": 1.94, "bonded": "C to 2 Al and 2 Ni (×2); C to 1 Al and 1 Ni (×2)"}, "after": {"eV_against_the_top_on_the_structures_mesh": -0.88, "parting_C2–C4_Å": 3.04, "bonded": "C to 1 Al and 2 Ni (×4)"}}, "at_the_top": {"bonds_to_the_slab_Å": {"C1–Ni(s)": [1.89, 2.01], "C1–Al(s)": [2.17, 2.21], "C2–Ni(s)": [2.1], "C2–Al(s)": [2.19], "C4–Ni(s)": [2.1], "C4–Al(s)": [2.19], "C6–Ni(s)": [1.89, 2.01], "C6–Al(s)": [2.17, 2.21]}, "own_bonds_Å": {"C1–C2": 1.4, "C2–H3": 1.09, "C4–H5": 1.09, "C4–C6": 1.4}, "bader_charge_e": -2.61, "bader_charges_e": {"C1": -1.01, "C2": -0.38, "H3": 0.09, "C4": -0.38, "H5": 0.09, "C6": -1.01}, "work_function_eV": {"clean": 4.89, "with_it": 4.45}, "d_band_centre_of_the_bonded_atoms_when_clean_eV": -1.53, "largest_move_of_a_slab_atom_Å": 0.27, "wavenumbers_cm-1": "229i 240 256 329 364 391 418 442 471 550 675 680 1002 1091 1209 1265 3043 3051", "structure_Å": "C1 0.00 0.00 0.93; C2 -1.24 -0.19 1.54; H3 -1.43 -0.71 2.48; C4 -2.82 0.92 1.54; H5 -3.25 0.57 2.48; C6 -3.05 2.16 0.93; Al(s) 1.65 -1.23 0.12; Al(s) -1.48 1.14 -0.18; Ni(s) -0.91 -1.47 -0.09; Ni(s) 1.01 1.26 -0.05; Ni(s) -4.13 0.81 -0.09; Al(s) -4.76 3.30 0.12; Ni(s) -2.20 3.53 -0.05"}}, "run_times": ["a search for a fragment's poses with the learned potential PET-MAD (70 atoms): 160 s on 16 vCPUs (AMD EPYC).", "a search for a step's saddles with the learned potential PET-MAD (70 atoms): 298 s on 16 vCPUs (AMD EPYC).", "rev-vdW-DF2 search for a saddle and its ends in our DFT code, with the learned potential PET-MAD choosing the steps (70 atoms): 316 s on 16 vCPUs (AMD EPYC).", "rev-vdW-DF2 relaxation of a slab in our DFT code (64 atoms): 23 s on 16 vCPUs (AMD EPYC).", "rev-vdW-DF2 single point on a slab in our DFT code, with a search for lower electronic states, 3 runs (64 to 70 atoms): 11 to 186 s each on 16 vCPUs (AMD EPYC).", "r²SCAN+rVV10 single point on a slab in our DFT code, with a search for lower electronic states, 2 runs (64 to 70 atoms): 71 to 75 s each on 16 vCPUs (AMD EPYC).", "optB88-vdW single point on a slab in our DFT code, with a search for lower electronic states, 2 runs (64 to 70 atoms): 18 to 25 s each on 16 vCPUs (AMD EPYC).", "RPBE single point on a slab in our DFT code, with a search for lower electronic states, 2 runs (64 to 70 atoms): 17 to 27 s each on 16 vCPUs (AMD EPYC).", "searches for saddles and their ends with a learned potential, and not DFT (70 atoms): 17 s on one shared H100.", "rev-vdW-DF2 force constants of an adsorbate by finite differences in our DFT code (70 atoms): 470 s on 16 vCPUs (AMD EPYC)."]}